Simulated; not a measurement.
{"formula": "SrLu2Se4", "space_group": "Pnma", "property": "orbital make-up of the electronic states", "method": {"name": "r²SCAN+rVV10, with Löwdin's projections of the states", "program": "our DFT code", "known_error": "In our tests on 61 crystals, our DFT code and VASP agreed within 0.05 eV on a centre and 1 point on a share nine times in ten, but another choice of orbitals often changes a share by 10 to 60% of itself, and typically moves a centre by 0.1 eV, or by 0.3 for an early metal's d and 0.7 for a metal's p."}, "notes": ["Our DFT code projects the states on free atoms' orbitals, made orthogonal by Löwdin's method, and our own script averages over energy, so counts and shares are approximate.", "A shell's centre is the mean energy of the middle 80% of its filled states, over all its element's atoms, and its marks are the means around their 10% and 90% points. Its count includes its share of the bonds, so a formally empty shell has one too.", "Energies are from the valence-band top, and states are counted down to −12 eV, or −17 for Lu 5d and Se 4p. A shell may have gaps between its marks, so its centre is a mean and needn't be a level. Weight in a distant band can pull a mark far out, and the centre too.", "The shares of the highest filled and the lowest empty state are means over any states that are degenerate with them. Those within 0.3 eV can differ, since a flatter band nearby can outweigh that state.", "The rest of the states lies in shells that aren't named, such as most elements' outer s, or in no orbital, as between the atoms. Most metals' empty p shells aren't projected on, so their neighbours' counts and shares take in part of that weight.", "The empty d shell of Sr is projected on for the shares, and not for the counts.", "The d shells of Sr and Lu are wide enough to take in part of the neighbours' states, so their weight in the filled states can be too high.", "r²SCAN puts Lu's filled 4f levels too high, so their centre is too shallow.", "These states are calculated without spin–orbit coupling, which would split Lu 4f and Se 4p.", "The remaining notes are on the crystal's structure and ground state.", "The gap in r²SCAN+rVV10 is typically 20 to 30% too narrow, by our tests."], "values": {"filled_shells": {"Lu 5d": {"electrons_per_atom": 1.9, "centre_eV": null, "lower_mark_eV": null, "upper_mark_eV": -1.3}, "Lu 4f": {"electrons_per_atom": 14.0, "centre_eV": -4.4, "lower_mark_eV": -4.5, "upper_mark_eV": -4.3}, "Se 4p": {"electrons_per_atom": 4.9, "centre_eV": -2.15, "lower_mark_eV": -3.7, "upper_mark_eV": -0.9}}, "shares_within_0.3_eV_of_the_valence_band_top_percent": {"Se 4p": 92, "Lu 5d": 3, "Lu 4f": 1, "Sr 4d": 1, "the rest": 2}, "shares_within_0.3_eV_of_the_conduction_band_bottom_percent": {"Lu 5d": 61, "Sr 4d": 25, "Se 4p": 5, "the rest": 9}, "shares_of_the_highest_filled_state_percent": {"Se 4p": 94, "Lu 5d": 2, "Lu 4f": 1, "the rest": 2}, "shares_of_the_lowest_empty_state_percent": {"Lu 5d": 61, "Sr 4d": 27, "Se 4p": 3, "the rest": 10}}, "structure": {"cell": {"a": 12.409, "b": 4.047, "c": 14.651}, "sites": [["Sr", "4c", 0.2394, 0.25, 0.1667], ["Lu", "4c", 0.0601, 0.25, 0.3894], ["Lu", "4c", 0.0832, 0.25, 0.9027], ["Se", "4c", 0.0912, 0.25, 0.5762], ["Se", "4c", 0.2957, 0.25, 0.8331], ["Se", "4c", 0.3724, 0.25, 0.5302], ["Se", "4c", 0.4718, 0.25, 0.2844]], "relaxed_in": "r²SCAN+rVV10", "starting_structure": "a calculated one from the Materials Project"}, "ground_state": {"method": "r²SCAN+rVV10", "program": "our DFT code", "energy_above_hull_meV_per_atom": 0, "magnetic_order": "none"}, "notes_on_the_results": {"notes": ["Part of Lu 5d lies far down, among the s bands, which pull its lower mark down to −12.1 eV, and can pull its centre too, which comes out at −3.65 eV, so neither is given as a value."]}, "run_times": {"this_property": ["Our DFT code, r²SCAN+rVV10 single point with density of states, 2 runs (28 atoms, 54 k-points, 280-point k-mesh for the density of states): 3.1 to 3.2 min each on 16 vCPUs (AMD EPYC).", "Of these, the runs added for the analysis of the shells (methods run: r²SCAN+rVV10) used 50 vCPU-minutes.", "Of these, the runs added for the analysis of the band edges (methods run: r²SCAN+rVV10) used 51 vCPU-minutes.", "A calculation may also rest on runs that weren't added for it."]}}